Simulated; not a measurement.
{"material": "Hf₅Si₃ on InGaP₂(110)", "family": "metallic compounds on III–V and II–VI semiconductors", "design": {"semiconductor": "InGaP2", "face": "(110)", "contact": "Hf5Si3"}, "name": "Hf₅Si₃ on InGaP₂(110)", "semiconductor": "InGaP2", "semiconductor_face": "(110)", "contact": "Hf5Si3", "contact_structure": "Mn₅Si₃ type", "contact_space_group": "P6_3/mcm", "spin": "none, so any magnetic order is left out", "terminating_element": null, "segregated_element": null, "method": "Periodic cells of alternating semiconductor and contact, each with two interfaces and its own orientation of the contact, which takes the strain. The learned potential PET-MAD chose each cell's endings and arrangement. Our DFT code then relaxed all but the semiconductor's middle in r²SCAN (PAW, 480 eV). A barrier joins r²SCAN's Fermi level to the bulk's HSE06 band edges through the electrostatic potential in that middle, with spin–orbit coupling in the valence edge. It and the interface energy are means of the cell's two interfaces. The interface energy is against the bulk semiconductor and the strained contact, whose strain energy is the learned potential's, at the chemical potentials given, which are in the middle of any range that is left free, and against the pure element for any added atoms. That with no reservoir has each cell at the potentials that favour it least, of those that the two crystals allow with the difference between the two mixed elements held as given. A relaxation has settled once its forces are under 0.12 eV/Å and the next step promises under 0.03 eV, or once they are under 0.35 eV/Å and two steps have gained under 0.03 eV.", "check_against_measurements": {"summary": "This method failed its comparison with measurements on such contacts. Against 47 published barriers of cleanly laid contacts on III–V crystals, nearly all pure metals and two on an antimony-covered face, it was 0.30 eV off (root mean square), and 0.19 eV too low on average. The difference between two contacts on one crystal was 0.22 eV off, which is worse than the 0.17 eV of predicting none, though the difference between two semiconductors under one metal did beat that. These compounds, the ordered alloys and interface energies are unchecked. So these values are this method's, and aren't known to be a real contact's.", "properties": {}}, "notes": ["with one cell, the barrier is that of the arrangement found, and another search could give a different one", "every interface is clean and at 0 K; the search lets the outer 3 to 4 Å of each crystal mix, which for a reactive metal can take up most or all of the contact, as that may be only 11 Å thick", "the search is short and can miss the lowest arrangement, and the barriers have no image lowering or band bending", "the k-mesh is shifted to leave out the zone's centre, so states at a band's very edge aren't sampled; a negative barrier means that the Fermi level lies in the band, and its size is rough", "VASP supplied the band edges' small steps from the k-mesh to the true extrema, and the spin–orbit shift", "the two mixed elements' chemical potentials differ as the energies of formation of InP and GaP do, or as nearly as the contact allows", "InGaP₂ is an ordered crystal, which stands for the alloy with equal parts"], "caution": "Some of these results are doubtful; see the notes after them.", "electron_barrier_eV": 0.9, "hole_barrier_eV": 0.83, "hse06_band_gap_eV": 1.73, "interface_energy_J_per_m2": 0.24, "interface_energy_with_no_reservoir_J_per_m2": 0.78, "values_are": "means over the cells", "cells_without_a_result": 0, "barrier_standard_error_eV": 0.14, "barrier_standard_error_is": "from the 0.14 eV by which such a contact's cells usually scatter", "chemical_potentials_against_the_elements_eV": {"In": -0.35, "Ga": -0.64, "P": -0.35, "Hf": -0.63, "Si": -1.05}, "cells": [{"contact_face": "(10-10)", "contact_strains_percent": [4.2, 1.8], "area_angstrom2": 45.7, "formula": "Ga12Hf20In11P26Si10", "electron_barrier_eV": 0.9, "hole_barrier_eV": 0.83, "interface_energy_J_per_m2": 0.24, "k_mesh": [6, 4, 1], "largest_force_eV_per_angstrom": 0.052, "relaxation_settled": true, "thickest_mixed_layer_angstrom": 1.1, "contact_atoms": 30, "contact_atoms_over_3.6_angstrom_from_the_semiconductors": 12, "structure_from_the_learned_potential": {"lattice_angstrom": [[0.0, 5.714, 0.0], [-8.004, 0.0, 0.0], [1.402, 2.121, 36.543]], "species": ["Hf", "Hf", "Si", "Si", "Si", "P", "Hf", "Hf", "Hf", "Hf", "P", "P", "P", "Ga", "Ga", "In", "In", "P", "P", "Ga", "P", "Ga", "P", "P", "In", "P", "In", "Ga", "P", "Ga", "P", "P", "In", "P", "In", "Ga", "P", "Ga", "P", "P", "In", "P", "In", "Ga", "P", "Ga", "P", "P", "P", "In", "In", "Ga", "Ga", "P", "P", "In", "Hf", "P", "Hf", "Si", "P", "Hf", "Hf", "Hf", "Hf", "Si", "Si", "Si", "Si", "Hf", "Hf", "Hf", "Hf", "Si", "Hf", "Si", "Hf", "Hf", "Hf"], "cartesian_positions_angstrom": [[-1.622, 4.867, -14.888], [-1.613, 2.005, -14.872], [-7.172, 0.575, -14.564], [-4.05, 3.47, -14.49], [-3.254, 0.587, -13.108], [-8.049, 3.485, -13.072], [-5.69, 2.042, -12.741], [-5.641, 4.907, -12.633], [-0.581, 0.579, -12.206], [-2.6, 3.344, -12.08], [-4.797, 3.359, -10.762], [-6.465, 0.862, -10.514], [-2.221, 1.437, -10.202], [-4.131, 5.616, -10.027], [-0.484, 5.165, -9.891], [-5.959, 2.712, -8.234], [-2.087, 2.8, -8.022], [-4.043, 4.441, -7.924], [-8.014, 4.231, -7.872], [-4.002, 0.0, -6.003], [-6.003, 1.308, -6.003], [0.0, 0.0, -6.003], [-2.001, 1.308, -6.003], [-4.002, 4.406, -4.002], [-6.003, 2.857, -4.002], [0.0, 4.406, -4.002], [-2.001, 2.857, -4.002], [-4.002, 0.0, -2.001], [-6.003, 1.308, -2.001], [0.0, 0.0, -2.001], [-2.001, 1.308, -2.001], [-4.002, 4.406, 0.0], [-6.003, 2.857, 0.0], [0.0, 4.406, 0.0], [-2.001, 2.857, 0.0], [-4.002, 0.0, 2.001], [-6.003, 1.308, 2.001], [0.0, 0.0, 2.001], [-2.001, 1.308, 2.001], [-4.002, 4.406, 4.002], [-6.003, 2.857, 4.002], [0.0, 4.406, 4.002], [-2.001, 2.857, 4.002], [-4.002, 0.0, 6.003], [-6.003, 1.308, 6.003], [0.0, 0.0, 6.003], [-2.001, 1.308, 6.003], [-0.027, 4.338, 7.88], [-3.999, 4.426, 8.051], [-2.056, 2.83, 8.034], [-5.972, 2.858, 8.052], [-0.02, 5.774, 9.707], [-3.94, 5.747, 10.063], [-6.036, 1.268, 10.065], [-2.023, 1.42, 10.136], [-0.275, 4.137, 11.776], [-5.998, 5.957, 12.487], [-0.237, 1.314, 12.62], [-2.494, 2.493, 12.623], [-3.313, 5.406, 12.69], [-5.077, 2.758, 12.881], [-7.19, 2.801, 14.392], [-1.245, 5.506, 14.408], [-4.19, 1.249, 14.95], [-4.235, 4.126, 14.972], [-6.616, 5.587, 15.306], [-1.817, 2.707, 15.32], [-5.779, 2.679, 16.786], [-2.654, 5.547, 16.801], [-0.207, 4.134, 17.147], [-0.218, 1.274, 17.14], [-3.224, 2.7, 17.745], [-5.211, 5.559, 17.745], [-1.092, 2.708, 19.404], [-6.302, 2.696, 19.392], [-7.343, 5.557, 19.401], [-2.143, 5.558, 19.423], [-3.236, 2.691, 21.031], [-5.224, 5.571, 21.069]]}, "structure_relaxed_in_r2scan": {"lattice_angstrom": [[0.0, 5.714, 0.0], [-8.004, 0.0, 0.0], [1.453, 2.136, 36.554]], "species": ["Hf", "Hf", "Si", "Si", "Si", "P", "Hf", "Hf", "Hf", "Hf", "P", "P", "P", "Ga", "Ga", "In", "In", "P", "P", "Ga", "P", "Ga", "P", "P", "In", "P", "In", "Ga", "P", "Ga", "P", "P", "In", "P", "In", "Ga", "P", "Ga", "P", "P", "In", "P", "In", "Ga", "P", "Ga", "P", "P", "P", "In", "In", "Ga", "Ga", "P", "P", "In", "Hf", "P", "Hf", "Si", "P", "Hf", "Hf", "Hf", "Hf", "Si", "Si", "Si", "Si", "Hf", "Hf", "Hf", "Hf", "Si", "Hf", "Si", "Hf", "Hf", "Hf"], "cartesian_positions_angstrom": [[-1.638, 4.83, -14.898], [-1.651, 1.98, -14.873], [-7.199, 0.554, -14.599], [-4.08, 3.477, -14.495], [-3.299, 0.494, -13.151], [-8.04, 3.466, -13.145], [-5.721, 2.021, -12.77], [-5.67, 4.879, -12.622], [-0.628, 0.555, -12.238], [-2.608, 3.37, -12.094], [-4.839, 3.241, -10.741], [-6.483, 0.806, -10.584], [-2.221, 1.423, -10.18], [-4.149, 5.601, -10.016], [-0.629, 5.057, -9.944], [-5.933, 2.739, -8.23], [-2.07, 2.784, -8.018], [-4.022, 4.437, -7.909], [-8.009, 4.238, -7.898], [-4.002, 0.0, -6.003], [-6.003, 1.308, -6.003], [0.0, 0.0, -6.003], [-2.001, 1.308, -6.003], [-4.002, 4.406, -4.002], [-6.003, 2.857, -4.002], [0.0, 4.406, -4.002], [-2.001, 2.857, -4.002], [-4.002, 0.0, -2.001], [-6.003, 1.308, -2.001], [0.0, 0.0, -2.001], [-2.001, 1.308, -2.001], [-4.002, 4.406, 0.0], [-6.003, 2.857, 0.0], [0.0, 4.406, 0.0], [-2.001, 2.857, 0.0], [-4.002, 0.0, 2.001], [-6.003, 1.308, 2.001], [0.0, 0.0, 2.001], [-2.001, 1.308, 2.001], [-4.002, 4.406, 4.002], [-6.003, 2.857, 4.002], [0.0, 4.406, 4.002], [-2.001, 2.857, 4.002], [-4.002, 0.0, 6.003], [-6.003, 1.308, 6.003], [0.0, 0.0, 6.003], [-2.001, 1.308, 6.003], [-0.03, 4.352, 7.9], [-4.006, 4.428, 8.043], [-2.055, 2.842, 8.023], [-5.981, 2.864, 8.042], [-0.044, 5.794, 9.745], [-3.981, 5.753, 10.045], [-6.037, 1.298, 10.064], [-2.062, 1.438, 10.127], [-0.237, 4.128, 11.796], [-6.027, 5.919, 12.448], [-0.269, 1.28, 12.564], [-2.472, 2.544, 12.605], [-3.336, 5.318, 12.675], [-5.053, 2.763, 12.87], [-7.169, 2.756, 14.349], [-1.224, 5.502, 14.398], [-4.154, 1.201, 14.896], [-4.2, 4.078, 14.991], [-6.6, 5.584, 15.303], [-1.797, 2.694, 15.327], [-5.762, 2.613, 16.747], [-2.633, 5.514, 16.788], [-0.172, 4.104, 17.149], [-0.207, 1.251, 17.133], [-3.201, 2.657, 17.736], [-5.197, 5.539, 17.726], [-1.07, 2.681, 19.398], [-6.288, 2.684, 19.372], [-7.329, 5.556, 19.388], [-2.118, 5.546, 19.406], [-3.212, 2.662, 21.004], [-5.192, 5.573, 21.042]]}}], "notes_on_the_results": {"notes": ["in cell 1 the two interfaces together are rich in the semiconductor's anions, as the search could choose among a face's endings and add atoms; a real contact with fewer to draw on could have another barrier", "the search could add or remove atoms at the chemical potentials given, as if from a reservoir, and the interface energy includes what that gained; had the two crystals been their only source, with pure elements left over or the alloy's proportions shifted, the same cells would give 0.78 J/m², or less if those elements reacted in turn"]}, "run_times": ["structure search with the learned potential PET-MAD (79 atoms): 725 s on 16 vCPUs (AMD EPYC).", "r²SCAN relaxation in our DFT code (79 atoms): 96 s on 16 vCPUs (Intel Xeon).", "r²SCAN single point in our DFT code (79 atoms): 435 s on 16 vCPUs (Intel Xeon)."]}